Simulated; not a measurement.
{"formula": "La4CuN2", "space_group": "Cmcm", "property": "magnetic ground state among collinear orders", "method": {"name": "r²SCAN", "program": "dft", "known_error": "On metals with no moment on V to Ni or in an f shell in our tests, it told rightly whether a magnet has a net moment or is an antiferromagnet in 4 of 7, gave moments to 7 of 18 that have no magnetic order, and made weak magnets' moments several times too large. Its competing phases and elements may have used any of our builds. Put on one zero, their energies agreed within 0.13 meV per atom in nine of ten, but about one magnetic run in fifty ended in another state."}, "notes": ["The moments are spins alone, and a site's is that within a sphere whose radius is about 0.4 of its atom's shortest bond.", "A label such as La1 counts that element's sites, in the structure's order.", "The polarisation is averaged over about 0.1 eV.", "r²SCAN can give a metal moments that are too large, or that the real one lacks, and can choose the wrong order."], "caution": "Some of these results are doubtful; see the notes after them.", "values": {"magnetic_order": "ferromagnetic", "kind_of_order_is_decided_in_this_method": false, "net_moment_μB_per_formula_unit": 0.94, "magnetisation_T": 0.068, "site_moments_μB": {"La1": 0.03, "La2": 0.11, "La3": 0.04, "Cu": 0.03}, "spin_polarisation_at_fermi_level_percent": 18, "list_of_orders": [{"order": "parallel spins", "energy_meV_per_magnetic_atom": -1.1}, {"order": "no moments", "energy_meV_per_magnetic_atom": 51}]}, "structure": {"cell": {"a": 3.746, "b": 12.619, "c": 13.652}, "sites": [["La", "4a", 0, 0, 0], ["La", "4c", 0, 0.4345, 0.25], ["La", "8f", 0, 0.2638, 0.6098], ["Cu", "4c", 0, 0.1078, 0.25], ["N", "8f", 0, 0.3592, 0.0499]], "relaxed_in": "r²SCAN", "starting_structure": "a calculated one from the Alexandria database"}, "ground_state": {"method": "r²SCAN", "program": "dft", "energy_above_hull_meV_per_atom": 86}, "notes_on_the_results": {"notes": ["By their coarse meshes of k-points, the list's energies can be several meV off.", "The magnetic order is undecided, since the lowest states are too close to rank with confidence. One of them has a net moment of 0.4 μB per formula unit, and the values are for another.", "No state is clearly lower than this one, of those found from seven collinear starts. The list's distances and energies, per magnetic atom, are from rougher runs with fewer k-points, on the structure relaxed from parallel spins. With the two compared states relaxed and with the full k-points, the best other state lies 43 meV per magnetic atom higher. Most of the moment lies outside the spheres of the atoms that count as magnetic, so these energies aren't couplings between those atoms' spins. One rougher run, whose opposed spins are slight within the atomic spheres, ended 4.9 meV per magnetic atom above parallel spins, and isn't counted among the other states. So parallel spins may lead by less or not at all. The atoms that count as magnetic here are 1/4 of the La."]}}